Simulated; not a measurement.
{"formula": "Ag2Ga8Al", "space_group": "C2/m", "property": "plasma frequency and Fermi velocity", "method": {"name": "r²SCAN", "program": "The DFT code and BoltzTraP2 26.3.1", "known_error": "In our tests on 28 metals, its plasma frequencies missed the measured ones by 13% in the median and were mostly too high, most of all in the magnets Fe and FeSn, at 1.7 and 2.6 times the measured."}, "notes": ["BoltzTraP2 interpolated the bands from 2114 irreducible k-points. The sums over the Fermi surface are at 300 K, without spin–orbit coupling. The plasma frequency is Drude's, unscreened. All electrons are taken to have one mean free path λ, which isn't calculated. Correlations that make electrons heavier are left out."], "structure": {"cell": {"a": 11.034, "b": 8.287, "c": 4.66, "beta": 101.14}, "sites": [["Ag", "4i", 0.1293, 0, 0.5604], ["Ga", "4i", 0.2516, 0, 0.1255], ["Ga", "4i", 0.3751, 0, 0.6867], ["Ga", "8j", 0.0654, 0.2912, 0.7843], ["Al", "2a", 0, 0, 0]], "relaxed_in": "r²SCAN", "starting_structure": "a calculated one from the Alexandria database"}, "values": {"plasma_frequency_eV": 5.32, "rms_fermi_velocity_1e5_m_per_s": 8.49, "resistivity_times_mean_free_path_1e-16_ohm_m2": 15.7, "lowest_plasma_frequency_eV": 4.68, "highest_plasma_frequency_eV": 6.19, "resistivity_times_mean_free_path_along_best_axis_1e-16_ohm_m2": 11.8, "resistivity_times_mean_free_path_along_worst_axis_1e-16_ohm_m2": 19.0}, "ground_state": {"method": "r²SCAN", "program": "dft", "energy_above_hull_meV_per_atom": 103, "magnetic_order": "none"}, "notes_on_the_results": {"notes": ["The plasma frequency is 6.19 eV at 16° from the normal to the ab plane, 4.98 along b and 4.68 at 16° from a, with a root mean square of 5.32. On their own k-mesh, these sums have 0.29 states per eV and atom at the Fermi level.", "The resistivity times λ is 11.8 × 10⁻¹⁶ Ω m² at 20° from the normal to the ab plane, 18.8 along [10−1] and 19.0 along b, with a harmonic mean of 15.7."]}, "run_times": {"this_property": ["r²SCAN single point with band energies, 8 runs (11 atoms, 243 k-points): from 13 s (bands at 109 k-points) to 58 s (bands at 1,057 k-points) on 16 vCPUs, summing to 3.2 min.", "BoltzTraP2, band interpolation and Boltzmann transport, 4 runs (11 atoms, 6 bands): from 12 s (109 irreducible k-points) to 41 s (2,114 irreducible k-points) on 4 vCPUs (AMD EPYC), summing to 80 s.", "Together these used 56 vCPU-minutes."]}}